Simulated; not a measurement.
{"formula": "NbGe", "space_group": "P2_12_12_1", "property": "orbital make-up of the electronic states", "method": {"name": "r²SCAN, with Löwdin's projections of the states", "program": "our DFT code", "known_error": "In our tests on 61 crystals, our DFT code and VASP agreed within 0.05 eV on a centre and 1 point on a share nine times in ten, but another choice of orbitals often changes a share by 10 to 60% of itself, and typically moves a centre by 0.1 eV, or by 0.3 for an early metal's d and 0.7 for a metal's p."}, "notes": ["Our DFT code projects the states on free atoms' orbitals, made orthogonal by Löwdin's method, and our own script averages over energy, so counts and shares are approximate.", "A shell's centre is the mean energy of the middle 80% of its filled states, over all its element's atoms, and its marks are the means around their 10% and 90% points. Its count includes its share of the bonds, so a formally empty shell has one too.", "Energies are from the Fermi level, and states are counted down to −17 eV. A shell may have gaps between its marks, so its centre is a mean and needn't be a level. Weight in a distant band can pull a mark far out, and the centre too.", "Densities of states are of both spins, and are converged to about 5%, except beside narrow peaks and in dips. Those at the Fermi level are averaged over about 0.1 eV, so beside a steep edge they take in its tail.", "The rest of the states lies in shells that aren't named, such as most elements' outer s, or in no orbital, as between the atoms. Most metals' empty p shells aren't projected on, so their neighbours' counts and shares take in part of that weight."], "structure": {"cell": {"a": 5.097, "b": 5.65, "c": 9.393}, "sites": [["Nb", "4a", 0.1052, 0.1039, 0.221], ["Nb", "4a", 0.1307, 0.3835, 0.5472], ["Ge", "4a", 0.1034, 0.5374, 0.8059], ["Ge", "4a", 0.1532, 0.8895, 0.4684]], "relaxed_in": "r²SCAN", "starting_structure": "a calculated one from the Alexandria database"}, "values": {"filled_shells": {"Nb 4d": {"electrons_per_atom": 4.3, "centre_eV": -2.26, "lower_mark_eV": -6.2, "upper_mark_eV": -0.5}, "Ge 4s": {"electrons_per_atom": 1.3, "centre_eV": -9.07, "lower_mark_eV": -11.2, "upper_mark_eV": -4.9}, "Ge 4p": {"electrons_per_atom": 2.7, "centre_eV": -3.45, "lower_mark_eV": -7.0, "upper_mark_eV": -1.2}}, "states_at_the_fermi_level_per_eV_per_atom": 0.32, "mean_states_per_eV_per_atom_in_ranges_from_the_fermi_level": {"−1.5 to 0 eV": 0.68, "−0.3 to 0 eV": 0.38, "0 to 0.3 eV": 0.28, "0 to 1.5 eV": 0.51}, "shares_at_the_fermi_level_percent": {"Nb 4d": 78, "Ge 4p": 18, "Ge 4s": 2, "the rest": 3}, "states_at_the_fermi_level_per_eV_per_atom_of_its_element": {"Nb 4d": 0.5, "Ge 4s": 0.01, "Ge 4p": 0.12}}, "ground_state": {"method": "r²SCAN", "program": "our DFT code", "energy_above_hull_meV_per_atom": 73, "magnetic_order": "none"}, "notes_on_the_results": {"notes": ["Within 1.5 eV of the Fermi level the density of states, per eV and atom and averaged over about 0.1 eV, is highest (0.97) at −1.00 eV. Within 1.5 eV of the Fermi level it is lowest (0.28) at +0.20 eV."]}, "run_times": {"this_property": ["Our DFT code, r²SCAN single point with density of states (16 atoms, 196 k-points, 1,092-point k-mesh for the density of states): 75 s on 16 vCPUs (AMD EPYC)."]}}